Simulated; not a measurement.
{"material": "amorphous SiO₂/largely crystalline HfO₂ with an oxide layer of 75% Ge and 25% Ti", "family": "dipole layers between amorphous silica and largely crystalline hafnia", "design": {"dopant": "Ge", "codopant": "Ti", "share": 25}, "added_cations_1e14_per_cm2": {"Ge": 5.44, "Ti": 1.81}, "method": "Learned potentials made this structure. NEP89 quenched the two films, and PET-MAD relaxed them, and then, with every mass set to 25 u, melted the middle of the stack at 5000 K, held it at 3200 K for 4.5 ps, cooled it to 1400 K in 9 ps and then to 100 K, and relaxed it. r²SCAN at 500 eV (PAW, Γ point, dipole correction) then relaxed it for up to 12 steps, towards 0.12 eV/Å. Atoms tagged 0 stayed where the potentials put them, and those tagged 2 moved as one body. The undoped stacks' and crystalline oxides' values were calculated beforehand in the DFT code, with the same PAW files. A threshold shift is the vacuum step of a blank, which is the same stack with a layer of HfO₂, less this stack's.", "check_against_measurements": "This method missed its check: for six elements, differences between mean shifts were 0.32 V off, where 0.25 was allowed and predicting no change gives 0.44. That supports a large change's direction, and not its size. The other quantities are unchecked. No measured shift was compared for Ge. Measured with Ti alone, in other stacks: about +0.25 V for 1 nm of its oxide (Maeng et al., Applied Physics Letters 96, 082905, 2010).", "limits": "There is no silicon channel, gate metal or fixed charge, and the layer was put at the interface by hand. The potentials have no explicit long-range electrostatics. PET-MAD's energies favour large dipoles more than r²SCAN's do, so it probably exaggerates differences between layers. The slab's free faces can set its gap. The melt's height is fixed by an assumed volume for each oxide, which the added thickness mostly repeats.", "note": "This is one small glass. Its step scatters from glass to glass by 0.6 to 1.2 V, depending on the layer, so only the mean of many is a prediction. A state's shares are as the DFT code divides it among the atoms, and another division would give other shares.", "zero_of_the_shifts": "The blank only adds HfO₂ to HfO₂, which should shift nothing, yet its vacuum step lies 0.26 ± 0.05 V from that of the stack with no layer, for an unknown cause. So the zero of these shifts is unsure by about that much, and those from the blank were mostly more negative than the measured ones. This layer's mean shift is negative from the blank and positive from the stack with no layer, so the calculation doesn't show which way it moves a threshold.", "threshold_shift_of_all_cells_V": {"mean": -0.03, "standard_error": 0.064, "cells": 124, "mean_from_the_stack_with_no_layer": 0.237}, "left_out_of_the_mean_because": "the gap was under 0.2 eV", "r2SCAN": {"vacuum_step_hafnia_less_silica_eV": -1.224, "slab_gap_eV": 0.028, "highest_filled_state_shares": {"O": 0.93, "Si": 0.0, "Hf": 0.02, "Ge": 0.04, "Ti": 0.02}, "lowest_empty_state_shares": {"O": 0.86, "Si": 0.01, "Hf": 0.02, "Ge": 0.1, "Ti": 0.01}, "threshold_shift_V": -0.779, "largest_force_left_eV_per_angstrom": 0.119, "dopants": {"Ge": {"effective_coordination_number": 3.87, "oxygen_bond_angstrom": 1.789, "share_of_its_oxygens_on_Si": 0.36, "share_of_its_oxygens_on_Hf": 0.5}, "Ti": {"effective_coordination_number": 4.78, "oxygen_bond_angstrom": 1.923, "share_of_its_oxygens_on_Si": 0.27, "share_of_its_oxygens_on_Hf": 0.64}}, "Si_O_Si_bridges": 41, "oxygens_on_one_Si": 14, "O_O_bonds": 0}, "structure_from_the_learned_potentials": {"cell_angstrom": [10.5, 10.5, 30.0], "elements": "O O Si O Si Si Si O O O O Si O O O O O O O Si O Si O Si O Si Si O O Si O Si O O O O O Si O O Si O Si Si O O Si O O O O Si Si O O O Si O Si O O O O O O O O Si O Si Si O Hf O O Hf O Hf O O Hf O Hf O O O O O Hf Hf O O Hf O O O O Hf O O Hf O O O O O O O Hf Hf O O O O Hf O Hf O Hf Hf O O Hf Hf Hf O O Hf O O Hf O Hf O O O O Hf O Hf O O O O O Ge Ti O Ge O Ti O O O O O O O Ge O O O O Ge O O Ge Ge", "tags": "011100011011011010010101011011011011110001000101111110110001100010011101221111111222212112211211212112111122122121222221122211212222211122112121111111111111111111111111", "positions_angstrom": [[1.367, 3.552, 9.387], [10.264, 7.137, 12.24], [6.793, 4.992, 9.947], [5.853, 5.56, 13.645], [2.68, 0.043, 7.592], [1.785, 3.06, 7.891], [7.221, 2.867, 6.276], [4.491, 10.334, 14.261], [9.164, 10.105, 11.195], [1.906, 1.447, 7.824], [6.659, 10.182, 12.007], [6.751, 9.083, 13.223], [5.672, 4.278, 8.979], [9.948, 0.812, 14.813], [5.377, 8.221, 13.137], [3.459, 10.0, 8.938], [1.948, 2.786, 11.885], [0.466, 3.497, 6.966], [2.461, 7.602, 8.918], [1.132, 4.416, 15.161], [6.526, 1.433, 5.875], [0.354, 10.162, 14.08], [8.234, 2.994, 7.628], [7.661, 10.472, 10.768], [9.153, 5.465, 6.898], [3.931, 7.951, 12.485], [8.987, 3.651, 13.984], [6.089, 9.77, 7.109], [7.674, 1.562, 10.544], [4.512, 1.32, 14.917], [8.081, 5.749, 9.217], [0.245, 10.255, 10.954], [9.878, 3.073, 10.895], [5.876, 3.805, 6.489], [10.166, 4.283, 19.151], [0.804, 10.346, 12.497], [3.74, 6.381, 12.245], [0.91, 2.649, 10.66], [10.291, 7.312, 8.211], [7.688, 7.738, 7.686], [4.943, 3.433, 7.8], [8.455, 2.454, 12.986], [8.811, 6.591, 8.019], [9.366, 3.856, 6.746], [3.839, 0.305, 6.444], [3.776, 8.654, 11.048], [5.399, 0.698, 6.841], [3.609, 2.297, 13.977], [7.873, 8.045, 12.649], [5.883, 5.883, 10.952], [1.647, 10.133, 15.056], [9.232, 7.603, 13.404], [5.036, 5.416, 12.278], [5.242, 8.067, 8.899], [3.666, 0.986, 16.244], [10.334, 3.426, 14.918], [3.756, 8.474, 9.47], [8.5, 3.417, 5.356], [6.584, 8.789, 8.276], [8.517, 5.637, 17.151], [10.015, 8.808, 14.113], [1.533, 9.385, 7.296], [3.312, 3.668, 7.589], [7.314, 9.8, 9.325], [8.49, 2.535, 16.866], [0.505, 9.265, 9.688], [5.182, 1.82, 8.031], [8.371, 2.743, 11.386], [7.458, 3.99, 10.996], [2.997, 3.387, 12.964], [1.046, 8.33, 8.474], [0.828, 1.098, 10.277], [8.383, 9.632, 23.109], [4.885, 0.568, 24.636], [6.306, 6.212, 19.399], [1.154, 0.069, 19.246], [1.27, 6.733, 20.642], [4.952, 4.798, 18.605], [7.336, 8.875, 18.599], [1.34, 1.648, 20.662], [10.074, 2.779, 20.535], [10.13, 5.5, 22.828], [1.378, 4.381, 23.113], [3.133, 0.244, 22.825], [3.131, 5.492, 22.818], [8.578, 0.1, 17.161], [10.133, 0.249, 22.817], [4.286, 3.97, 12.166], [2.838, 2.328, 17.354], [6.632, 6.968, 24.21], [1.38, 0.566, 24.638], [5.941, 1.96, 15.339], [6.93, 5.928, 15.263], [1.378, 3.008, 24.587], [2.903, 3.86, 18.93], [0.938, 1.332, 17.204], [4.877, 3.01, 24.591], [8.272, 5.232, 19.166], [3.13, 2.966, 22.631], [4.886, 4.063, 20.676], [6.571, 2.578, 20.531], [8.379, 5.82, 24.644], [2.03, 3.831, 16.348], [1.439, 4.111, 21.017], [5.97, 4.863, 16.697], [1.194, 9.544, 21.007], [10.131, 8.223, 22.63], [6.631, 8.221, 22.627], [6.803, 8.012, 20.29], [10.132, 6.97, 24.216], [4.882, 5.818, 24.632], [6.394, 0.912, 19.136], [10.133, 2.973, 22.63], [8.296, 4.116, 20.974], [3.132, 6.965, 24.206], [3.132, 8.218, 22.622], [10.133, 1.716, 24.211], [6.633, 0.249, 22.82], [6.632, 1.714, 24.215], [3.076, 2.652, 20.61], [9.312, 8.203, 16.547], [8.383, 0.567, 24.637], [1.382, 9.632, 23.109], [3.132, 1.715, 24.215], [10.324, 8.045, 20.54], [3.497, 6.427, 18.422], [8.381, 8.262, 24.583], [1.466, 5.413, 19.278], [4.881, 8.26, 24.58], [8.384, 3.008, 24.585], [4.881, 4.377, 23.112], [6.632, 5.496, 22.821], [8.382, 4.384, 23.115], [4.811, 2.972, 17.597], [8.289, 1.593, 20.802], [8.618, 6.857, 20.319], [1.384, 8.26, 24.582], [4.883, 9.631, 23.109], [10.04, 9.332, 19.048], [8.372, 0.086, 19.283], [1.384, 5.819, 24.639], [9.965, 1.347, 19.106], [6.627, 2.97, 22.634], [3.565, 8.14, 16.118], [4.786, 1.484, 20.894], [9.929, 6.575, 16.636], [7.688, 8.937, 16.492], [8.729, 6.625, 14.605], [3.166, 9.315, 14.902], [9.465, 4.784, 12.939], [6.738, 3.078, 16.572], [5.226, 9.357, 20.864], [2.044, 9.003, 18.36], [7.728, 4.003, 14.964], [0.625, 5.917, 15.506], [3.206, 1.014, 19.066], [6.9, 3.691, 18.801], [8.321, 9.347, 20.991], [3.457, 8.171, 17.878], [2.767, 8.381, 13.484], [0.358, 6.616, 18.139], [4.756, 9.264, 18.36], [6.542, 7.57, 16.304], [0.253, 5.479, 11.857], [7.227, 9.542, 14.699], [2.079, 4.458, 13.812], [9.754, 1.292, 16.521], [4.841, 0.09, 19.594]]}, "structure_after_r2SCAN": {"cell_angstrom": [10.5, 10.5, 30.0], "elements": "O O Si O Si Si Si O O O O Si O O O O O O O Si O Si O Si O Si Si O O Si O Si O O O O O Si O O Si O Si Si O O Si O O O O Si Si O O O Si O Si O O O O O O O O Si O Si Si O Hf O O Hf O Hf O O Hf O Hf O O O O O Hf Hf O O Hf O O O O Hf O O Hf O O O O O O O Hf Hf O O O O Hf O Hf O Hf Hf O O Hf Hf Hf O O Hf O O Hf O Hf O O O O Hf O Hf O O O O O Ge Ti O Ge O Ti O O O O O O O Ge O O O O Ge O O Ge Ge", "tags": "011100011011011010010101011011011011110001000101111110110001100010011101221111111222212112211211212112111122122121222221122211212222211122112121111111111111111111111111", "positions_angstrom": [[1.367, 3.552, 9.387], [10.256, 7.205, 12.321], [6.773, 5.007, 9.93], [5.756, 5.52, 13.56], [2.68, 0.043, 7.592], [1.785, 3.06, 7.891], [7.221, 2.867, 6.276], [4.316, 10.414, 14.029], [9.103, 9.909, 11.232], [1.906, 1.447, 7.824], [6.603, 10.138, 11.968], [6.622, 9.071, 13.208], [5.672, 4.278, 8.979], [9.847, 0.91, 14.747], [5.259, 8.201, 13.167], [3.459, 10.0, 8.938], [1.814, 2.767, 11.871], [0.466, 3.497, 6.966], [2.461, 7.602, 8.918], [1.07, 4.494, 15.096], [6.526, 1.433, 5.875], [0.251, 10.25, 14.037], [8.234, 2.994, 7.628], [7.655, 10.424, 10.772], [9.153, 5.465, 6.898], [3.838, 7.948, 12.451], [8.909, 3.69, 13.947], [6.089, 9.77, 7.109], [7.801, 1.507, 10.538], [4.392, 1.342, 14.794], [8.081, 5.749, 9.217], [0.151, 10.234, 10.938], [9.831, 3.284, 10.841], [5.876, 3.805, 6.489], [9.992, 4.204, 18.96], [0.729, 10.396, 12.466], [3.654, 6.385, 12.165], [0.806, 2.669, 10.619], [10.291, 7.312, 8.211], [7.688, 7.738, 7.686], [4.943, 3.433, 7.8], [8.506, 2.492, 12.919], [8.811, 6.591, 8.019], [9.366, 3.856, 6.746], [3.839, 0.305, 6.444], [3.775, 8.691, 11.037], [5.399, 0.698, 6.841], [3.462, 2.41, 13.981], [7.746, 7.962, 12.754], [5.85, 5.906, 10.915], [1.537, 10.164, 15.002], [9.163, 7.655, 13.446], [4.944, 5.412, 12.188], [5.242, 8.067, 8.899], [3.592, 0.911, 16.129], [10.266, 3.527, 14.847], [3.756, 8.474, 9.47], [8.5, 3.417, 5.356], [6.584, 8.789, 8.276], [8.319, 5.624, 17.007], [9.872, 8.914, 14.118], [1.533, 9.385, 7.296], [3.312, 3.668, 7.589], [7.314, 9.8, 9.325], [8.356, 2.553, 16.781], [0.505, 9.265, 9.688], [5.182, 1.82, 8.031], [8.364, 2.775, 11.326], [7.362, 3.957, 10.984], [2.879, 3.438, 12.892], [1.046, 8.33, 8.474], [0.533, 1.144, 10.254], [8.194, 9.552, 22.912], [4.696, 0.487, 24.44], [6.113, 6.177, 19.229], [0.989, 0.021, 19.053], [1.122, 6.629, 20.525], [4.764, 4.774, 18.477], [7.112, 8.845, 18.43], [1.156, 1.564, 20.474], [9.896, 2.71, 20.349], [9.941, 5.42, 22.631], [1.189, 4.301, 22.916], [2.944, 0.164, 22.628], [2.942, 5.411, 22.622], [8.396, 0.112, 17.019], [9.944, 0.169, 22.62], [4.161, 3.979, 12.063], [2.721, 2.28, 17.195], [6.443, 6.887, 24.013], [1.191, 0.486, 24.441], [5.826, 1.968, 15.216], [6.806, 5.891, 15.186], [1.189, 2.928, 24.391], [2.736, 3.801, 18.761], [0.816, 1.339, 17.091], [4.688, 2.929, 24.394], [8.12, 5.188, 19.021], [2.941, 2.885, 22.434], [4.706, 4.005, 20.502], [6.39, 2.53, 20.358], [8.19, 5.74, 24.447], [2.002, 3.828, 16.2], [1.25, 4.025, 20.812], [5.779, 4.84, 16.545], [1.02, 9.438, 20.792], [9.942, 8.142, 22.434], [6.442, 8.141, 22.43], [6.606, 7.937, 20.166], [9.943, 6.89, 24.019], [4.692, 5.738, 24.436], [6.215, 0.866, 18.948], [9.944, 2.893, 22.433], [8.122, 4.046, 20.783], [2.943, 6.884, 24.009], [2.942, 8.137, 22.426], [9.944, 1.636, 24.014], [6.444, 0.168, 22.623], [6.443, 1.634, 24.018], [2.901, 2.577, 20.434], [9.141, 8.258, 16.512], [8.194, 0.486, 24.44], [1.192, 9.551, 22.912], [2.943, 1.634, 24.019], [10.167, 7.918, 20.315], [3.289, 6.384, 18.238], [8.192, 8.181, 24.386], [1.282, 5.345, 19.126], [4.692, 8.179, 24.384], [8.194, 2.928, 24.388], [4.692, 4.296, 22.916], [6.443, 5.416, 22.624], [8.193, 4.303, 22.918], [4.694, 2.917, 17.476], [8.108, 1.534, 20.621], [8.412, 6.804, 20.185], [1.195, 8.18, 24.385], [4.694, 9.55, 22.912], [9.865, 9.277, 18.851], [8.167, 0.045, 19.144], [1.195, 5.739, 24.442], [9.778, 1.284, 18.904], [6.438, 2.889, 22.437], [3.463, 8.143, 15.938], [4.618, 1.428, 20.722], [9.734, 6.593, 16.545], [7.432, 8.954, 16.42], [8.745, 6.655, 14.695], [3.055, 9.366, 14.769], [9.298, 4.934, 12.953], [6.538, 3.058, 16.516], [5.031, 9.295, 20.685], [1.861, 8.938, 18.152], [7.627, 4.002, 14.871], [0.595, 5.973, 15.562], [3.042, 0.945, 18.898], [6.728, 3.671, 18.632], [8.133, 9.285, 20.794], [3.294, 8.116, 17.685], [2.627, 8.386, 13.387], [0.027, 6.626, 18.163], [4.574, 9.22, 18.187], [6.367, 7.557, 16.145], [0.16, 5.53, 11.939], [7.043, 9.622, 14.669], [1.94, 4.563, 13.685], [9.604, 1.314, 16.466], [4.667, 0.042, 19.428]]}, "run_times": ["melt and quench of 2 cells with the learned potential PET-MAD, 64 runs (168 atoms): 2,478 to 6,967 s each on 4 vCPUs (AMD EPYC, Intel Xeon).", "r²SCAN relaxation, 127 runs (168 atoms): 91 to 1,007 s each on 16 vCPUs (AMD EPYC, Intel Xeon).", "HSE06 single point, 4 runs (168 atoms): 656 to 1,028 s each on 16 vCPUs (AMD EPYC, Intel Xeon)."]}